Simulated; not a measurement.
{"series": "dissociative adsorption, as the cover of the other sites changes (reaction: AsH₃(g) → AsH₂* + H*; crystal: Si; face: (001)-2×1 with rebonded SB steps; at the two atoms of the upper terrace's last dimer (bare Si and bare Si))", "what_changes": "the cover of the other sites", "about": "These values are gathered from the members' own records, and the series may have further members that aren't given here. A pair of members is compared in the methods that have both. The methods disagree on it if two put it in opposite orders, each by more than any stated margin, and it's otherwise too close to tell if one is within that margin. Signs are counted likewise. A percentage is null where the mean size is within the margin. Agreement between methods doesn't show that they're right.", "quantities": [{"quantity": "the barrier from the lowest earlier minimum on the surface to the saddle, in eV", "methods_and_checks": [{"for": ["H"], "about": "Plane-wave PAW DFT on slabs in the DFT code, with no zero-point terms. A learned potential proposed the structures, r²SCAN+rVV10 converged them, and any other method is a single point on those. This sort of step missed our check against measurements. Against 3 measured activation energies of hydrides' and HCl's sticking on Si(001) and Ge(001), with zero-point terms added and the lowest of our mechanisms for each, r²SCAN+rVV10 was off by 0.33 eV on average (98% of their mean size), and too low in each. On the same structures the error was 0.26 eV (77%) in HSE06-D3(BJ), 0.21 eV (62%) in rev-vdW-DF2, 0.19 eV (57%) in RPBE. An apparent activation energy of sticking is only a rough measure of the saddle's energy from the gas. RPBE has no dispersion term, so can put a state that dispersion binds, as it does a large adsorbed molecule, far too high. The methods' agreement is therefore also counted without it. A value “on a cluster” is a hybrid's on the slab, corrected to the named method on a cluster that is cut from it, and so isn't independent of that hybrid's."}, {"for": ["none"], "about": "Plane-wave PAW DFT on slabs in the DFT code, with no zero-point terms. A learned potential proposed the structures, r²SCAN+rVV10 converged them, and any other method is a single point on those. This sort of step missed our check against measurements. Against 3 measured activation energies of hydrides' and HCl's sticking on Si(001) and Ge(001), with zero-point terms added and the lowest of our mechanisms for each, r²SCAN+rVV10 was off by 0.33 eV on average (98% of their mean size), and too low in each. On the same structures the error was 0.26 eV (77%) in HSE06-D3(BJ), 0.21 eV (62%) in rev-vdW-DF2, 0.19 eV (57%) in RPBE. An apparent activation energy of sticking is only a rough measure of the saddle's energy from the gas. RPBE has no dispersion term, so can put a state that dispersion binds, as it does a large adsorbed molecule, far too high. The methods' agreement is therefore also counted without it."}], "members": [{"member": "H", "r²SCAN+rVV10": 0.44, "CCSD(T) on a cluster": 0.59, "HSE06-D3(BJ)": 0.48, "rev-vdW-DF2": 0.43, "RPBE": 0.43, "ωB97M-V on a cluster": 0.66}, {"member": "none", "note": "Its own record lists a doubt.", "r²SCAN+rVV10": 0.53, "HSE06-D3(BJ)": 0.59, "rev-vdW-DF2": 0.52, "RPBE": 0.52}], "agreement": {"margin": 0.03, "all methods but CCSD(T) on a cluster and RPBE and ωB97M-V on a cluster": {"on_each_member's_sign": {"agree": 2, "disagree": 0}, "on_each_pair's_order": {"agree": 1, "disagree": 0}}, "all methods": {"on_each_member's_sign": {"agree": 2, "disagree": 0}, "on_each_pair's_order": {"agree": 1, "disagree": 0}}, "HSE06-D3(BJ) against r²SCAN+rVV10": {"on_each_member's_sign": {"agree": 2, "disagree": 0}, "on_each_pair's_order": {"agree": 1, "disagree": 0}, "mean_difference": 0.05, "mean_absolute_difference_as_percent_of_the_mean_size": 10.3, "mean_absolute_difference_in_changes_between_members_as_percent_of_their_mean_size": 22.2}, "rev-vdW-DF2 against r²SCAN+rVV10": {"on_each_member's_sign": {"agree": 2, "disagree": 0}, "on_each_pair's_order": {"agree": 1, "disagree": 0}, "mean_difference": -0.01, "mean_absolute_difference_as_percent_of_the_mean_size": 2.1, "mean_absolute_difference_in_changes_between_members_as_percent_of_their_mean_size": 0.0}, "RPBE against r²SCAN+rVV10": {"on_each_member's_sign": {"agree": 2, "disagree": 0}, "on_each_pair's_order": {"agree": 1, "disagree": 0}, "mean_difference": -0.01, "mean_absolute_difference_as_percent_of_the_mean_size": 2.1, "mean_absolute_difference_in_changes_between_members_as_percent_of_their_mean_size": 0.0}}}, {"quantity": "the largest rise on the whole way from the reactants to the products, any desorption included, in eV", "methods_and_checks": [{"for": ["H"], "about": "Plane-wave PAW DFT on slabs in the DFT code, with no zero-point terms. A learned potential proposed the structures, r²SCAN+rVV10 converged them, and any other method is a single point on those. This sort of step missed our check against measurements. Against 3 measured activation energies of hydrides' and HCl's sticking on Si(001) and Ge(001), with zero-point terms added and the lowest of our mechanisms for each, r²SCAN+rVV10 was off by 0.33 eV on average (98% of their mean size), and too low in each. On the same structures the error was 0.26 eV (77%) in HSE06-D3(BJ), 0.21 eV (62%) in rev-vdW-DF2, 0.19 eV (57%) in RPBE. An apparent activation energy of sticking is only a rough measure of the saddle's energy from the gas. RPBE has no dispersion term, so can put a state that dispersion binds, as it does a large adsorbed molecule, far too high. The methods' agreement is therefore also counted without it. A value “on a cluster” is a hybrid's on the slab, corrected to the named method on a cluster that is cut from it, and so isn't independent of that hybrid's."}, {"for": ["none"], "about": "Plane-wave PAW DFT on slabs in the DFT code, with no zero-point terms. A learned potential proposed the structures, r²SCAN+rVV10 converged them, and any other method is a single point on those. This sort of step missed our check against measurements. Against 3 measured activation energies of hydrides' and HCl's sticking on Si(001) and Ge(001), with zero-point terms added and the lowest of our mechanisms for each, r²SCAN+rVV10 was off by 0.33 eV on average (98% of their mean size), and too low in each. On the same structures the error was 0.26 eV (77%) in HSE06-D3(BJ), 0.21 eV (62%) in rev-vdW-DF2, 0.19 eV (57%) in RPBE. An apparent activation energy of sticking is only a rough measure of the saddle's energy from the gas. RPBE has no dispersion term, so can put a state that dispersion binds, as it does a large adsorbed molecule, far too high. The methods' agreement is therefore also counted without it."}], "members": [{"member": "H", "r²SCAN+rVV10": 0.44, "CCSD(T) on a cluster": 0.59, "HSE06-D3(BJ)": 0.48, "rev-vdW-DF2": 0.43, "RPBE": 0.43, "ωB97M-V on a cluster": 0.66}, {"member": "none", "note": "Its own record lists a doubt.", "r²SCAN+rVV10": 0.53, "HSE06-D3(BJ)": 0.59, "rev-vdW-DF2": 0.52, "RPBE": 0.52}], "agreement": {"margin": 0.03, "all methods but CCSD(T) on a cluster and RPBE and ωB97M-V on a cluster": {"on_each_member's_sign": {"agree": 2, "disagree": 0}, "on_each_pair's_order": {"agree": 1, "disagree": 0}}, "all methods": {"on_each_member's_sign": {"agree": 2, "disagree": 0}, "on_each_pair's_order": {"agree": 1, "disagree": 0}}, "HSE06-D3(BJ) against r²SCAN+rVV10": {"on_each_member's_sign": {"agree": 2, "disagree": 0}, "on_each_pair's_order": {"agree": 1, "disagree": 0}, "mean_difference": 0.05, "mean_absolute_difference_as_percent_of_the_mean_size": 10.3, "mean_absolute_difference_in_changes_between_members_as_percent_of_their_mean_size": 22.2}, "rev-vdW-DF2 against r²SCAN+rVV10": {"on_each_member's_sign": {"agree": 2, "disagree": 0}, "on_each_pair's_order": {"agree": 1, "disagree": 0}, "mean_difference": -0.01, "mean_absolute_difference_as_percent_of_the_mean_size": 2.1, "mean_absolute_difference_in_changes_between_members_as_percent_of_their_mean_size": 0.0}, "RPBE against r²SCAN+rVV10": {"on_each_member's_sign": {"agree": 2, "disagree": 0}, "on_each_pair's_order": {"agree": 1, "disagree": 0}, "mean_difference": -0.01, "mean_absolute_difference_as_percent_of_the_mean_size": 2.1, "mean_absolute_difference_in_changes_between_members_as_percent_of_their_mean_size": 0.0}}}, {"quantity": "the saddle's energy from the gas, in eV", "methods_and_checks": [{"for": ["H"], "about": "Plane-wave PAW DFT on slabs in the DFT code, with no zero-point terms. A learned potential proposed the structures, r²SCAN+rVV10 converged them, and any other method is a single point on those. This sort of step missed our check against measurements. Against 3 measured activation energies of hydrides' and HCl's sticking on Si(001) and Ge(001), with zero-point terms added and the lowest of our mechanisms for each, r²SCAN+rVV10 was off by 0.33 eV on average (98% of their mean size), and too low in each. On the same structures the error was 0.26 eV (77%) in HSE06-D3(BJ), 0.21 eV (62%) in rev-vdW-DF2, 0.19 eV (57%) in RPBE. An apparent activation energy of sticking is only a rough measure of the saddle's energy from the gas. RPBE has no dispersion term, so can put a state that dispersion binds, as it does a large adsorbed molecule, far too high. The methods' agreement is therefore also counted without it. A value “on a cluster” is a hybrid's on the slab, corrected to the named method on a cluster that is cut from it, and so isn't independent of that hybrid's."}, {"for": ["none"], "about": "Plane-wave PAW DFT on slabs in the DFT code, with no zero-point terms. A learned potential proposed the structures, r²SCAN+rVV10 converged them, and any other method is a single point on those. This sort of step missed our check against measurements. Against 3 measured activation energies of hydrides' and HCl's sticking on Si(001) and Ge(001), with zero-point terms added and the lowest of our mechanisms for each, r²SCAN+rVV10 was off by 0.33 eV on average (98% of their mean size), and too low in each. On the same structures the error was 0.26 eV (77%) in HSE06-D3(BJ), 0.21 eV (62%) in rev-vdW-DF2, 0.19 eV (57%) in RPBE. An apparent activation energy of sticking is only a rough measure of the saddle's energy from the gas. RPBE has no dispersion term, so can put a state that dispersion binds, as it does a large adsorbed molecule, far too high. The methods' agreement is therefore also counted without it."}], "members": [{"member": "H", "r²SCAN+rVV10": -0.2, "CCSD(T) on a cluster": 0.03, "HSE06-D3(BJ)": -0.33, "rev-vdW-DF2": -0.14, "RPBE": 0.16, "ωB97M-V on a cluster": -0.07}, {"member": "none", "note": "Its own record lists a doubt.", "r²SCAN+rVV10": -0.24, "HSE06-D3(BJ)": -0.42, "rev-vdW-DF2": -0.17, "RPBE": 0.15}], "agreement": {"margin": 0.03, "all methods but CCSD(T) on a cluster and RPBE and ωB97M-V on a cluster": {"on_each_member's_sign": {"agree": 2, "disagree": 0}, "on_each_pair's_order": {"agree": 0, "disagree": 0, "too_close_to_tell": 1}}, "all methods": {"on_each_member's_sign": {"agree": 0, "disagree": 2}, "on_each_pair's_order": {"agree": 0, "disagree": 0, "too_close_to_tell": 1}}, "HSE06-D3(BJ) against r²SCAN+rVV10": {"on_each_member's_sign": {"agree": 2, "disagree": 0}, "on_each_pair's_order": {"agree": 1, "disagree": 0}, "mean_difference": -0.155, "mean_absolute_difference_as_percent_of_the_mean_size": 70.5, "mean_absolute_difference_in_changes_between_members_as_percent_of_their_mean_size": 125.0}, "rev-vdW-DF2 against r²SCAN+rVV10": {"on_each_member's_sign": {"agree": 2, "disagree": 0}, "on_each_pair's_order": {"agree": 0, "disagree": 0, "too_close_to_tell": 1}, "mean_difference": 0.065, "mean_absolute_difference_as_percent_of_the_mean_size": 29.5, "mean_absolute_difference_in_changes_between_members_as_percent_of_their_mean_size": 25.0}, "RPBE against r²SCAN+rVV10": {"on_each_member's_sign": {"agree": 0, "disagree": 2}, "on_each_pair's_order": {"agree": 0, "disagree": 0, "too_close_to_tell": 1}, "mean_difference": 0.375, "mean_absolute_difference_as_percent_of_the_mean_size": 170.5, "mean_absolute_difference_in_changes_between_members_as_percent_of_their_mean_size": 75.0}}}, {"quantity": "the adsorption energy, in eV", "methods_and_checks": [{"for": ["H"], "about": "Plane-wave PAW DFT on slabs in the DFT code, with no zero-point terms. A learned potential proposed the structures, r²SCAN+rVV10 converged them, and any other method is a single point on those. This sort of step missed our check against measurements. Against 3 measured activation energies of hydrides' and HCl's sticking on Si(001) and Ge(001), with zero-point terms added and the lowest of our mechanisms for each, r²SCAN+rVV10 was off by 0.33 eV on average (98% of their mean size), and too low in each. On the same structures the error was 0.26 eV (77%) in HSE06-D3(BJ), 0.21 eV (62%) in rev-vdW-DF2, 0.19 eV (57%) in RPBE. An apparent activation energy of sticking is only a rough measure of the saddle's energy from the gas. RPBE has no dispersion term, so can put a state that dispersion binds, as it does a large adsorbed molecule, far too high. The methods' agreement is therefore also counted without it. A value “on a cluster” is a hybrid's on the slab, corrected to the named method on a cluster that is cut from it, and so isn't independent of that hybrid's."}, {"for": ["none"], "about": "Plane-wave PAW DFT on slabs in the DFT code, with no zero-point terms. A learned potential proposed the structures, r²SCAN+rVV10 converged them, and any other method is a single point on those. This sort of step missed our check against measurements. Against 3 measured activation energies of hydrides' and HCl's sticking on Si(001) and Ge(001), with zero-point terms added and the lowest of our mechanisms for each, r²SCAN+rVV10 was off by 0.33 eV on average (98% of their mean size), and too low in each. On the same structures the error was 0.26 eV (77%) in HSE06-D3(BJ), 0.21 eV (62%) in rev-vdW-DF2, 0.19 eV (57%) in RPBE. An apparent activation energy of sticking is only a rough measure of the saddle's energy from the gas. RPBE has no dispersion term, so can put a state that dispersion binds, as it does a large adsorbed molecule, far too high. The methods' agreement is therefore also counted without it."}], "members": [{"member": "H", "r²SCAN+rVV10": -0.64, "CCSD(T) on a cluster": -0.56, "HSE06-D3(BJ)": -0.81, "rev-vdW-DF2": -0.57, "RPBE": -0.26, "ωB97M-V on a cluster": -0.73}, {"member": "none", "note": "Its own record lists a doubt.", "r²SCAN+rVV10": -0.78, "HSE06-D3(BJ)": -1.01, "rev-vdW-DF2": -0.69, "RPBE": -0.36}], "agreement": {"margin": 0.03, "all methods but CCSD(T) on a cluster and RPBE and ωB97M-V on a cluster": {"on_each_member's_sign": {"agree": 2, "disagree": 0}, "on_each_pair's_order": {"agree": 1, "disagree": 0}}, "all methods": {"on_each_member's_sign": {"agree": 2, "disagree": 0}, "on_each_pair's_order": {"agree": 1, "disagree": 0}}, "HSE06-D3(BJ) against r²SCAN+rVV10": {"on_each_member's_sign": {"agree": 2, "disagree": 0}, "on_each_pair's_order": {"agree": 1, "disagree": 0}, "mean_difference": -0.2, "mean_absolute_difference_as_percent_of_the_mean_size": 28.2, "mean_absolute_difference_in_changes_between_members_as_percent_of_their_mean_size": 42.9}, "rev-vdW-DF2 against r²SCAN+rVV10": {"on_each_member's_sign": {"agree": 2, "disagree": 0}, "on_each_pair's_order": {"agree": 1, "disagree": 0}, "mean_difference": 0.08, "mean_absolute_difference_as_percent_of_the_mean_size": 11.3, "mean_absolute_difference_in_changes_between_members_as_percent_of_their_mean_size": 14.3}, "RPBE against r²SCAN+rVV10": {"on_each_member's_sign": {"agree": 2, "disagree": 0}, "on_each_pair's_order": {"agree": 1, "disagree": 0}, "mean_difference": 0.4, "mean_absolute_difference_as_percent_of_the_mean_size": 56.3, "mean_absolute_difference_in_changes_between_members_as_percent_of_their_mean_size": 28.6}}}, {"quantity": "the reaction energy, in eV", "methods_and_checks": [{"for": ["H"], "about": "Plane-wave PAW DFT on slabs in the DFT code, with no zero-point terms. A learned potential proposed the structures, r²SCAN+rVV10 converged them, and any other method is a single point on those. This sort of step missed our check against measurements. Against 3 measured activation energies of hydrides' and HCl's sticking on Si(001) and Ge(001), with zero-point terms added and the lowest of our mechanisms for each, r²SCAN+rVV10 was off by 0.33 eV on average (98% of their mean size), and too low in each. On the same structures the error was 0.26 eV (77%) in HSE06-D3(BJ), 0.21 eV (62%) in rev-vdW-DF2, 0.19 eV (57%) in RPBE. An apparent activation energy of sticking is only a rough measure of the saddle's energy from the gas. RPBE has no dispersion term, so can put a state that dispersion binds, as it does a large adsorbed molecule, far too high. The methods' agreement is therefore also counted without it. A value “on a cluster” is a hybrid's on the slab, corrected to the named method on a cluster that is cut from it, and so isn't independent of that hybrid's."}, {"for": ["none"], "about": "Plane-wave PAW DFT on slabs in the DFT code, with no zero-point terms. A learned potential proposed the structures, r²SCAN+rVV10 converged them, and any other method is a single point on those. This sort of step missed our check against measurements. Against 3 measured activation energies of hydrides' and HCl's sticking on Si(001) and Ge(001), with zero-point terms added and the lowest of our mechanisms for each, r²SCAN+rVV10 was off by 0.33 eV on average (98% of their mean size), and too low in each. On the same structures the error was 0.26 eV (77%) in HSE06-D3(BJ), 0.21 eV (62%) in rev-vdW-DF2, 0.19 eV (57%) in RPBE. An apparent activation energy of sticking is only a rough measure of the saddle's energy from the gas. RPBE has no dispersion term, so can put a state that dispersion binds, as it does a large adsorbed molecule, far too high. The methods' agreement is therefore also counted without it."}], "members": [{"member": "H", "r²SCAN+rVV10": -2.48, "CCSD(T) on a cluster": -2.44, "HSE06-D3(BJ)": -2.57, "rev-vdW-DF2": -2.29, "RPBE": -2.0, "ωB97M-V on a cluster": -2.61}, {"member": "none", "note": "Its own record lists a doubt.", "r²SCAN+rVV10": -2.38, "HSE06-D3(BJ)": -2.49, "rev-vdW-DF2": -2.16, "RPBE": -1.83}], "agreement": {"margin": 0.03, "all methods but CCSD(T) on a cluster and RPBE and ωB97M-V on a cluster": {"on_each_member's_sign": {"agree": 2, "disagree": 0}, "on_each_pair's_order": {"agree": 1, "disagree": 0}}, "all methods": {"on_each_member's_sign": {"agree": 2, "disagree": 0}, "on_each_pair's_order": {"agree": 1, "disagree": 0}}, "HSE06-D3(BJ) against r²SCAN+rVV10": {"on_each_member's_sign": {"agree": 2, "disagree": 0}, "on_each_pair's_order": {"agree": 1, "disagree": 0}, "mean_difference": -0.1, "mean_absolute_difference_as_percent_of_the_mean_size": 4.1, "mean_absolute_difference_in_changes_between_members_as_percent_of_their_mean_size": 20.0}, "rev-vdW-DF2 against r²SCAN+rVV10": {"on_each_member's_sign": {"agree": 2, "disagree": 0}, "on_each_pair's_order": {"agree": 1, "disagree": 0}, "mean_difference": 0.205, "mean_absolute_difference_as_percent_of_the_mean_size": 8.4, "mean_absolute_difference_in_changes_between_members_as_percent_of_their_mean_size": 30.0}, "RPBE against r²SCAN+rVV10": {"on_each_member's_sign": {"agree": 2, "disagree": 0}, "on_each_pair's_order": {"agree": 1, "disagree": 0}, "mean_difference": 0.515, "mean_absolute_difference_as_percent_of_the_mean_size": 21.2, "mean_absolute_difference_in_changes_between_members_as_percent_of_their_mean_size": 70.0}}}]}